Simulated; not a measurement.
{"material": "amorphous SiO₂/largely crystalline HfO₂ with an oxide layer of P, at 10.9×10¹⁴ cations/cm²", "family": "thinner and thicker dipole layers between amorphous silica and largely crystalline hafnia", "design": {"dopant": "P", "codopant": null, "share": 50, "cations": 12}, "added_cations_1e14_per_cm2": {"P": 10.88}, "method": "Learned potentials made this structure. NEP89 quenched the two films, and PET-MAD relaxed them, and then, with every mass set to 25 u, melted the middle of the stack at 5000 K, held it at 3200 K for 4.5 ps, cooled it to 1400 K in 9 ps and then to 100 K, and relaxed it. r²SCAN at 500 eV (PAW, Γ point, dipole correction) then relaxed it for up to 12 steps, towards 0.12 eV/Å. Atoms tagged 0 stayed where the potentials put them, and those tagged 2 moved as one body. The undoped stacks' and crystalline oxides' values were calculated beforehand in the DFT code, with the same PAW files. A threshold shift is the vacuum step of a blank, which is the same stack with a layer of HfO₂, less this stack's. In trials with P alone, at eight cations a cell, no chain of bonds joined the silica to the hafnia in 3 of 16 cells. The shift of such a cell is that of two separate faces with the oxide between them, and not of a bonded gate stack. The blank's layer has as many cations as this one. What HSE06 adds to the blank is taken from a blank with eight. No cell was tested for whether bonds still join the silica to the hafnia.", "check_against_measurements": "At this dose the method failed its check. With La, Al and Y, mean shifts from the blank were 0.37 V off, where predicting no shift gives 0.29, though the three came out in the measured order. From the stack with no layer, which wasn't the check's zero, they were 0.20 V off. The measured values were interpolated or scaled from other doses, and the other elements and quantities are unchecked at this one. No measured shift was compared for P.", "limits": "There is no silicon channel, gate metal or fixed charge, and the layer was put at the interface by hand. The potentials have no explicit long-range electrostatics. PET-MAD's energies favour large dipoles more than r²SCAN's do, so it probably exaggerates differences between layers. The slab's free faces can set its gap. The melt's height is fixed by an assumed volume for each oxide, which the added thickness mostly repeats.", "note": "This is one small glass. Its step scatters from glass to glass by 0.6 to 1.2 V, depending on the layer, so only the mean of many is a prediction. A state's shares are as the DFT code divides it among the atoms, and another division would give other shares.", "zero_of_the_shifts": "The blank only adds HfO₂ to HfO₂, which should shift nothing, yet its vacuum step lies 0.41 ± 0.05 V from that of the stack with no layer, for an unknown cause. So the zero of these shifts is unsure by about that much, and those from the blank were mostly more negative than the measured ones.", "threshold_shift_of_all_cells_V": {"mean": -1.039, "standard_error": 0.156, "cells": 119, "mean_from_the_stack_with_no_layer": -0.634}, "r2SCAN": {"vacuum_step_hafnia_less_silica_eV": 0.244, "slab_gap_eV": 4.043, "highest_filled_state_shares": {"O": 0.96, "Si": 0.0, "Hf": 0.04, "P": 0.0}, "lowest_empty_state_shares": {"O": 0.7, "Si": 0.29, "Hf": 0.0, "P": 0.0}, "threshold_shift_V": -2.183, "largest_force_left_eV_per_angstrom": 0.074, "dopants": {"P": {"effective_coordination_number": 3.85, "oxygen_bond_angstrom": 1.53, "share_of_its_oxygens_on_Si": 0.14, "share_of_its_oxygens_on_Hf": 0.64}}, "Si_O_Si_bridges": 45, "oxygens_on_one_Si": 6, "O_O_bonds": 0}, "structure_from_the_learned_potentials": {"cell_angstrom": [10.5, 10.5, 32.0], "elements": "O O Si O O O O Si O O O Si O O O Si O Si Si O O O O O O O Si O Si Si O O O Si O O Si O Si O Si O O O O Si O O Si O Si O O O O Si O O Si O O Si Si O O Si Si O Si Si O O O Hf O Hf O Hf Hf Hf Hf Hf O O O O O Hf O O O O O O O Hf O Hf O Hf O Hf O O Hf O Hf O Hf O O O Hf O O O O Hf O O O O O Hf O Hf Hf O O O Hf O Hf O O O O Hf O Hf O O O O O P O O P O O O O P P O P O P O O O O P O O O O O O O P O O O O P O O O P O O P P O", "tags": "011101100111100111110100110110010101000001100110000011000111101100001101111222121222221211121211222122211122121111222122121211211211111122222121111111111111111111111111111111111111111111", "positions_angstrom": [[8.967, 6.445, 8.153], [10.157, 0.348, 12.901], [2.699, 2.674, 11.517], [5.175, 6.725, 9.726], [9.405, 0.626, 8.039], [9.098, 5.824, 12.643], [9.214, 4.829, 10.256], [9.169, 3.607, 6.284], [5.308, 5.463, 5.325], [3.848, 4.464, 18.818], [9.047, 8.536, 12.554], [9.741, 7.193, 13.197], [6.831, 5.372, 11.361], [7.286, 8.563, 7.916], [1.901, 3.538, 7.566], [1.799, 10.341, 10.838], [8.737, 10.37, 10.623], [2.052, 4.332, 8.987], [9.736, 10.283, 9.354], [2.823, 9.663, 9.766], [4.008, 9.13, 7.405], [3.622, 4.759, 9.129], [6.119, 5.39, 7.758], [0.86, 5.498, 8.826], [1.38, 9.267, 11.951], [6.004, 7.883, 11.962], [3.455, 10.267, 8.401], [0.476, 2.721, 12.952], [2.064, 8.178, 12.93], [6.698, 5.622, 6.206], [3.082, 10.198, 5.244], [0.609, 0.352, 9.908], [2.336, 0.606, 7.577], [8.898, 10.11, 12.212], [7.866, 4.524, 5.859], [2.261, 1.123, 11.68], [9.377, 0.523, 6.412], [7.292, 7.122, 5.85], [1.704, 3.716, 5.963], [3.676, 7.601, 5.11], [1.979, 0.696, 5.982], [3.473, 7.941, 12.16], [4.193, 2.427, 10.919], [3.804, 6.419, 7.29], [4.608, 0.813, 8.924], [7.197, 1.943, 12.074], [4.86, 10.265, 11.437], [8.884, 2.026, 5.96], [8.414, 7.812, 8.827], [9.402, 3.874, 7.869], [4.685, 5.792, 8.481], [0.396, 0.261, 5.834], [1.84, 3.483, 10.379], [6.557, 1.624, 10.63], [2.661, 4.949, 5.4], [9.754, 5.168, 8.774], [0.123, 4.007, 5.602], [2.964, 3.399, 12.96], [4.802, 8.878, 12.298], [3.739, 5.048, 14.678], [7.734, 7.483, 10.22], [7.172, 8.71, 6.282], [8.348, 4.808, 11.611], [8.153, 3.242, 12.078], [8.358, 9.813, 5.914], [4.127, 9.036, 5.789], [3.829, 6.07, 5.707], [2.122, 2.226, 5.406], [6.381, 6.826, 10.806], [5.02, 1.114, 10.473], [5.762, 9.239, 5.616], [9.75, 8.712, 8.973], [0.015, 2.958, 20.225], [3.199, 6.138, 19.814], [2.568, 9.455, 20.942], [3.836, 9.472, 25.355], [0.334, 5.591, 26.835], [2.083, 1.635, 26.459], [4.688, 8.578, 21.265], [7.331, 4.228, 25.365], [5.331, 5.845, 22.782], [2.084, 6.888, 26.463], [9.074, 5.638, 24.884], [7.336, 8.036, 26.89], [9.071, 0.387, 24.872], [0.333, 8.034, 26.886], [4.0, 9.543, 23.182], [0.333, 4.225, 25.361], [3.768, 6.655, 21.65], [5.968, 6.047, 17.324], [8.392, 3.942, 21.285], [5.586, 8.358, 25.075], [1.802, 4.966, 20.837], [2.082, 5.637, 24.88], [0.382, 0.462, 19.931], [1.367, 9.217, 19.232], [7.331, 2.783, 26.888], [7.333, 9.474, 25.356], [9.08, 3.112, 25.072], [10.282, 4.754, 21.194], [9.082, 8.358, 25.072], [0.332, 9.473, 25.357], [7.328, 0.341, 26.83], [9.269, 1.257, 21.671], [6.017, 7.896, 17.753], [0.418, 9.648, 23.19], [9.079, 1.637, 26.458], [5.582, 3.111, 25.074], [2.259, 10.482, 22.686], [5.585, 5.64, 24.882], [3.573, 1.619, 22.785], [7.611, 1.589, 19.473], [7.292, 4.746, 16.693], [4.498, 8.236, 16.187], [3.835, 0.338, 26.828], [2.085, 3.108, 25.069], [0.334, 2.781, 26.881], [9.011, 10.061, 22.639], [5.58, 0.388, 24.87], [3.834, 8.032, 26.886], [7.104, 4.615, 23.27], [2.084, 8.358, 25.071], [0.536, 4.144, 22.924], [5.585, 6.887, 26.468], [5.488, 10.356, 21.091], [2.188, 1.179, 16.454], [5.581, 1.634, 26.458], [3.259, 2.187, 17.935], [3.846, 4.378, 23.214], [0.325, 0.34, 26.828], [5.486, 0.783, 22.783], [4.7, 7.741, 19.368], [2.414, 3.42, 22.269], [6.062, 7.565, 22.252], [7.013, 3.977, 18.64], [9.477, 6.472, 20.424], [7.33, 5.591, 26.846], [9.082, 6.888, 26.468], [3.83, 2.78, 26.888], [3.834, 4.224, 25.362], [2.08, 0.385, 24.876], [8.821, 8.726, 21.197], [3.833, 5.59, 26.837], [1.938, 7.325, 19.049], [9.53, 7.383, 14.819], [5.807, 2.409, 14.603], [3.013, 2.702, 20.405], [4.892, 9.255, 13.896], [8.344, 6.976, 15.75], [7.581, 7.757, 19.21], [2.561, 8.551, 14.475], [3.635, 0.018, 15.599], [6.633, 2.376, 22.245], [7.049, 3.813, 21.946], [0.221, 1.523, 13.752], [7.181, 9.999, 23.272], [9.407, 1.947, 16.333], [0.191, 1.583, 16.991], [0.043, 1.581, 20.868], [7.614, 8.19, 16.288], [8.815, 3.239, 16.75], [8.346, 0.743, 16.654], [6.626, 3.52, 15.138], [6.673, 2.534, 18.891], [5.928, 2.273, 13.093], [5.925, 4.601, 21.231], [4.318, 2.518, 14.907], [6.223, 10.062, 17.371], [0.864, 7.103, 13.04], [6.287, 1.002, 15.22], [5.218, 2.43, 19.502], [3.904, 9.106, 15.117], [6.288, 2.062, 17.351], [7.437, 6.003, 14.99], [1.164, 1.636, 21.983], [2.108, 3.166, 15.416], [6.785, 0.741, 16.709], [1.947, 10.12, 17.652], [9.967, 8.504, 19.014], [9.475, 1.862, 14.771], [3.761, 2.972, 19.128], [1.258, 0.834, 14.625], [8.844, 6.081, 16.92], [3.164, 3.722, 14.491], [8.927, 7.844, 19.92], [7.68, 0.542, 12.758]]}, "structure_after_r2SCAN": {"cell_angstrom": [10.5, 10.5, 32.0], "elements": "O O Si O O O O Si O O O Si O O O Si O Si Si O O O O O O O Si O Si Si O O O Si O O Si O Si O Si O O O O Si O O Si O Si O O O O Si O O Si O O Si Si O O Si Si O Si Si O O O Hf O Hf O Hf Hf Hf Hf Hf O O O O O Hf O O O O O O O Hf O Hf O Hf O Hf O O Hf O Hf O Hf O O O Hf O O O O Hf O O O O O Hf O Hf Hf O O O Hf O Hf O O O O Hf O Hf O O O O O P O O P O O O O P P O P O P O O O O P O O O O O O O P O O O O P O O O P O O P P O", "tags": "011101100111100111110100110110010101000001100110000011000111101100001101111222121222221211121211222122211122121111222122121211211211111122222121111111111111111111111111111111111111111111", "positions_angstrom": [[8.967, 6.445, 8.153], [10.006, 0.438, 12.884], [2.605, 2.707, 11.45], [5.152, 6.756, 9.709], [9.405, 0.626, 8.039], [9.036, 5.939, 12.684], [9.2, 4.905, 10.272], [9.169, 3.607, 6.284], [5.308, 5.463, 5.325], [3.406, 5.077, 18.612], [8.897, 8.64, 12.525], [9.616, 7.345, 13.244], [6.794, 5.468, 11.388], [7.286, 8.563, 7.916], [1.901, 3.538, 7.566], [1.742, 10.396, 10.813], [8.646, 10.439, 10.589], [2.042, 4.341, 8.966], [9.696, 10.307, 9.37], [2.778, 9.7, 9.762], [4.008, 9.13, 7.405], [3.608, 4.77, 9.13], [6.119, 5.39, 7.758], [0.86, 5.498, 8.826], [1.237, 9.316, 11.875], [5.901, 7.982, 11.95], [3.455, 10.267, 8.401], [0.289, 2.82, 12.783], [1.935, 8.322, 12.937], [6.698, 5.622, 6.206], [3.082, 10.198, 5.244], [0.556, 0.428, 9.899], [2.336, 0.606, 7.577], [8.745, 10.213, 12.188], [7.866, 4.524, 5.859], [2.206, 1.154, 11.698], [9.377, 0.523, 6.412], [7.292, 7.122, 5.85], [1.704, 3.716, 5.963], [3.676, 7.601, 5.11], [1.979, 0.696, 5.982], [3.367, 8.071, 12.21], [4.103, 2.467, 10.868], [3.804, 6.419, 7.29], [4.608, 0.813, 8.924], [7.102, 2.098, 12.05], [4.826, 10.351, 11.418], [8.884, 2.026, 5.96], [8.414, 7.812, 8.827], [9.402, 3.874, 7.869], [4.685, 5.792, 8.481], [0.396, 0.261, 5.834], [1.747, 3.444, 10.284], [6.496, 1.767, 10.594], [2.661, 4.949, 5.4], [9.754, 5.168, 8.774], [0.123, 4.007, 5.602], [2.777, 3.603, 12.786], [4.71, 8.992, 12.313], [3.469, 5.386, 14.391], [7.692, 7.532, 10.214], [7.172, 8.71, 6.282], [8.32, 4.919, 11.627], [8.107, 3.354, 12.076], [8.358, 9.813, 5.914], [4.127, 9.036, 5.789], [3.829, 6.07, 5.707], [2.122, 2.226, 5.406], [6.329, 6.912, 10.819], [4.985, 1.185, 10.457], [5.762, 9.239, 5.616], [9.736, 8.728, 9.012], [-0.529, 3.608, 19.975], [2.717, 6.743, 19.646], [2.017, 10.12, 20.796], [3.274, 10.23, 25.179], [-0.228, 6.349, 26.659], [1.521, 2.394, 26.282], [4.119, 9.271, 21.073], [6.769, 4.986, 25.189], [4.789, 6.57, 22.612], [1.522, 7.646, 26.287], [8.512, 6.397, 24.708], [6.774, 8.794, 26.714], [8.509, 1.146, 24.696], [-0.229, 8.792, 26.71], [3.458, 10.261, 23.004], [-0.229, 4.983, 25.184], [3.208, 7.347, 21.463], [5.698, 6.47, 17.262], [7.873, 4.634, 21.145], [5.024, 9.116, 24.898], [1.322, 5.553, 20.636], [1.52, 6.396, 24.704], [-0.157, 1.112, 19.69], [0.873, 9.832, 19.122], [6.769, 3.541, 26.712], [6.771, 10.232, 25.179], [8.518, 3.87, 24.896], [9.795, 5.38, 21.012], [8.52, 9.116, 24.895], [-0.23, 10.231, 25.181], [6.766, 1.099, 26.654], [8.782, 1.948, 21.487], [5.686, 8.328, 17.701], [-0.13, 10.396, 23.025], [8.517, 2.396, 26.282], [5.02, 3.87, 24.898], [1.71, 11.186, 22.542], [5.023, 6.398, 24.706], [3.026, 2.322, 22.642], [7.126, 1.964, 19.41], [6.996, 5.173, 16.596], [4.215, 8.605, 16.163], [3.273, 1.096, 26.652], [1.523, 3.867, 24.893], [-0.228, 3.54, 26.705], [8.467, 10.8, 22.501], [5.018, 1.147, 24.694], [3.272, 8.791, 26.71], [6.539, 5.338, 23.09], [1.522, 9.117, 24.895], [0.019, 4.791, 22.733], [5.023, 7.645, 26.292], [4.89, 11.058, 20.892], [1.972, 1.604, 16.354], [5.019, 2.392, 26.282], [2.938, 2.745, 17.783], [3.306, 5.111, 23.026], [-0.237, 1.099, 26.652], [4.946, 1.481, 22.592], [4.27, 8.307, 19.199], [1.924, 4.084, 22.102], [5.485, 8.304, 22.098], [6.817, 4.386, 18.526], [9.062, 7.162, 20.393], [6.768, 6.35, 26.67], [8.52, 7.647, 26.291], [3.268, 3.539, 26.712], [3.272, 4.983, 25.186], [1.518, 1.144, 24.699], [8.334, 9.422, 21.084], [3.271, 6.349, 26.661], [1.447, 7.944, 18.938], [9.372, 7.672, 14.837], [5.602, 2.797, 14.481], [2.617, 3.334, 20.237], [4.742, 9.502, 13.877], [8.117, 7.384, 15.733], [7.136, 8.303, 19.172], [2.368, 8.897, 14.425], [3.444, 0.398, 15.492], [6.052, 3.114, 22.039], [6.505, 4.546, 21.762], [0.012, 1.688, 13.665], [6.618, 10.746, 23.08], [9.165, 2.35, 16.18], [-0.035, 2.082, 16.847], [-0.471, 2.238, 20.63], [7.415, 8.621, 16.232], [8.545, 3.667, 16.444], [8.102, 1.198, 16.656], [6.32, 3.987, 14.98], [6.309, 2.995, 18.796], [5.814, 2.54, 12.995], [5.419, 5.361, 21.018], [4.1, 2.864, 14.746], [5.953, 10.495, 17.272], [0.743, 7.253, 13.126], [6.116, 1.432, 15.143], [4.842, 3.092, 19.344], [3.696, 9.471, 15.06], [5.972, 2.51, 17.243], [7.207, 6.454, 14.92], [0.68, 2.301, 21.705], [1.854, 3.523, 15.201], [6.538, 1.184, 16.656], [1.66, 10.618, 17.56], [9.47, 9.135, 18.894], [9.236, 2.068, 14.634], [3.371, 3.596, 18.967], [1.044, 1.08, 14.586], [8.552, 6.468, 16.911], [2.934, 4.034, 14.29], [8.48, 8.494, 19.861], [7.533, 0.67, 12.715]]}, "run_times": ["melt and quench of 2 cells with the learned potential PET-MAD, 64 runs (186 atoms): 3,452 to 8,199 s each on 4 vCPUs (AMD EPYC, Intel Xeon).", "r²SCAN relaxation, 126 runs (186 atoms): 158 to 898 s each on 16 vCPUs (AMD EPYC, Intel Xeon).", "HSE06 single point, 4 runs (186 atoms): 742 to 1,096 s each on 16 vCPUs (AMD EPYC)."]}